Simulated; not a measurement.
{"formula": "Pd2In2O7", "space_group": "Fd-3m", "property": "lattice thermal conductivity", "of": {"temperature_K": 600}, "method": {"name": "the phonons' Boltzmann equation with three-phonon, four-phonon and isotope scattering, and wave-like tunnelling between branches, on forces from r²SCAN", "program": "The DFT code, phono3py 4.13 and FourPhonon 1.3, with our own scripts for the force constants", "known_error": "In our test of r²SCAN near 300 K on 44 crystals that are bonded in three dimensions, it lay typically 13% above single crystals' measured values and 50% above polycrystals', and one in ten was off by a factor of 2."}, "notes": ["The crystal is taken as perfectly ordered, and any mixing of its elements on one kind of site, as in a solid solution, would usually lower the conductivity, and greatly if their masses differ widely.", "The conductivity is a mean over directions, for the perfect lattice as it is at 0 K, whether or not that survives to this temperature.", "The force constants were fitted to the forces in 32 randomly displaced supercells, with Born charges found by perturbation theory with r²SCAN.", "The strongest bonds set the cubic forces' share, which says little of a loosely held atom.", "The carriers' medians are weighted by the heat that each mode carries, and that of the free path needn't be the product of the other two. These medians follow whichever modes still carry the heat, so more scattering can raise them.", "Branches are counted from the lowest at each wavevector.", "The phonons' mesh has 343 wavevectors, and a listed mode's share of the heat is that of all its equivalent wavevectors together. The modes nearest Γ also stand for the longer waves that the mesh misses, so their shares, and those of the lowest frequencies, depend on the mesh.", "Tunnelling between branches is in the conductivity, and is left out of the shares of the heat and of the medians.", "Wavevectors q are in the reciprocal axes of the conventional cell.", "The remaining notes are on the crystal's structure and ground state.", "The gap of an oxide of Zn, Cd, In or tetravalent Sn in r²SCAN is often half the real one."], "structure": {"origin_choice": 2, "cell": {"a": 9.943}, "sites": [["Pd", "16c", 0, 0, 0], ["In", "16d", 0.5, 0.5, 0.5], ["O", "8b", 0.375, 0.375, 0.375], ["O", "48f", 0.3413, 0.125, 0.125]], "relaxed_in": "r²SCAN", "starting_structure": "a calculated one from the Alexandria database"}, "values": {"conductivity_W_per_m_K": 5.6, "isotopically_pure_conductivity_W_per_m_K": 5.6, "conductivity_in_100_nm_grains_W_per_m_K": 3.5, "frequency_below_which_heat_is_carried_in_100_nm_grains_cm-1": {"50%": 74, "90%": 277}, "percent_of_heat_by_the_lowest_three_branches_in_100_nm_grains": 61, "lattice_thermal_diffusivity_mm2_per_s": 1.6, "isochoric_heat_capacity_MJ_per_m3_K": 3.4, "heat_carriers": {"median_free_path_nm": 67, "median_speed_km_per_s": 3.5, "median_lifetime_ps": 12, "percent_of_heat_capacity_that_carries_half_the_heat": 0.26}, "frequency_below_which_heat_is_carried_cm-1": {"50%": 56, "90%": 195}, "percent_of_heat_by_frequency_cm-1": {"0 to 50": 34, "50 to 100": 42, "100 to 150": 10, "150 to 200": 4, "200 to 250": 3, "250 to 300": 1, "300 to 350": 1, "over 350": 4}, "percent_of_heat_by_branch": {"1": 25, "2": 32, "3": 19, "4": 0, "5": 0, "6": 5, "7 to 66": 19}, "modes_that_carry_the_most_heat": [{"branch": 2, "at": "q = (1/7, 1/7, 1/7)", "equivalent_wavevectors": 8, "frequency_cm-1": 31, "speed_km_per_s": 3.7, "lifetime_ps": 67, "percent_of_heat": 13.2}, {"branch": 1, "at": "q = (1/7, 1/7, 1/7)", "equivalent_wavevectors": 8, "frequency_cm-1": 31, "speed_km_per_s": 3.7, "lifetime_ps": 67, "percent_of_heat": 13.2}, {"branch": 3, "at": "q = (2/7, 0, 0)", "equivalent_wavevectors": 6, "frequency_cm-1": 66, "speed_km_per_s": 6.6, "lifetime_ps": 20, "percent_of_heat": 8.9}, {"branch": 3, "at": "q = (1/7, 1/7, 1/7)", "equivalent_wavevectors": 8, "frequency_cm-1": 55, "speed_km_per_s": 6.5, "lifetime_ps": 13, "percent_of_heat": 7.7}, {"branch": 2, "at": "q = (2/7, 2/7, 0)", "equivalent_wavevectors": 12, "frequency_cm-1": 51, "speed_km_per_s": 3.5, "lifetime_ps": 31, "percent_of_heat": 6.4}, {"branch": 6, "at": "q = (3/7, 1/7, 1/7)", "equivalent_wavevectors": 24, "frequency_cm-1": 103, "speed_km_per_s": 5.5, "lifetime_ps": 3.5, "percent_of_heat": 3.2}, {"branch": 1, "at": "q = (2/7, 0, 0)", "equivalent_wavevectors": 6, "frequency_cm-1": 34, "speed_km_per_s": 3.4, "lifetime_ps": 25, "percent_of_heat": 2.9}, {"branch": 2, "at": "q = (2/7, 0, 0)", "equivalent_wavevectors": 6, "frequency_cm-1": 34, "speed_km_per_s": 3.4, "lifetime_ps": 25, "percent_of_heat": 2.9}], "heat_capacity_weighted_anharmonic_linewidth_percent_of_frequency": 3.4, "cubic_forces_at_classical_thermal_displacements_percent_of_harmonic": 17, "four_phonon_percent_of_heat_carrying_phonons_scattering": 13, "tunnelling_percent_of_conductivity": 12}, "ground_state": {"method": "r²SCAN", "program": "dft", "energy_above_hull_meV_per_atom": 0, "magnetic_order": "none"}, "notes_on_the_results": {"notes": ["The conductivity would be 15% higher without four-phonon scattering, and unchanged in the relaxation-time approximation.", "Our own correction for the longest sound waves, which phono3py's mesh samples poorly, gives 20% of the conductivity.", "The grains' walls are taken to scatter every phonon. The conductivity in grains includes 0.69 W/(m K) of tunnelling, which was calculated again with the walls' scattering added to the modes' widths.", "Tunnelling isn't calculated again for the mean values without four-phonon scattering and with one isotope of each element, but is held at 0.69 W/(m K).", "By the fitted force constants, the lowest optical mode at Γ is 95 cm⁻¹, with 99% of its kinetic energy on In; and the lowest mode of the waves that double the cell, at L, is 87 cm⁻¹, moving the atoms mostly across the wavevector, with 82% of its kinetic energy on In. A mode can be low because its atoms are heavy, so these shares needn't show which atom is held most loosely.", "A separate calculation of its harmonic spectrum, by frozen waves, found no imaginary mode at its own wavevectors."]}, "run_times": {"this_property": ["Drawing of randomly displaced supercells: 1 s on 4 vCPUs (AMD EPYC).", "r²SCAN single point, 24 runs: from 9 s (110 atoms, 2 k-points) to 27 s (110 atoms, 2×2×2 k-mesh) on 16 vCPUs (AMD EPYC), summing to 5.6 min.", "r²SCAN single point, 12 runs: from 20 s to 22 s (both of those: 66 atoms, 4 k-points) on 4 vCPUs (AMD EPYC), summing to 4.3 min.", "r²SCAN DFPT permittivity and Born charges with their ground state (22 atoms, 4×4×4 k-mesh, further k-points of its own for the field's response): 15 s on 16 vCPUs (AMD EPYC).", "phono3py and FourPhonon, phonon Boltzmann transport with three-phonon scattering and randomly sampled four-phonon processes, after a fit of force constants to given forces (22 atoms, 343 three-phonon q-points): 1.9 min on 16 vCPUs (Intel Xeon).", "Together these used 2.3 vCPU-hours."]}}